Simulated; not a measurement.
{"step": "CHCHCHCHCO* → CCHCHCHCO* + H*", "face": "Pt(111)", "about": "Part of a network of reactions for the thermal atomic layer deposition of Pt on itself. The slab was cut from the crystal at rev-vdW-DF2's lattice (a = 3.954 Å), and is 6.8 Å thick, with its lowest 50% of atoms held. In rev-vdW-DF2's tests of this slab with Cl, CO and an adatom, a finer k-mesh than the energies' moved an energy of adsorption by up to 0.02 eV (1.5%), a wider cell (where the site was the same) by 0.03 eV (1.7%), and more held layers by 0.04 eV (2.7%), where the percentages are of those energies' mean size.", "method": "Plane-wave PAW DFT in our DFT code. rev-vdW-DF2 made the structures and vibrations, from starts that learned potentials proposed, and r²SCAN+rVV10, optB88-vdW and RPBE are single points on those structures. optB88-vdW is close kin to rev-vdW-DF2, so their agreement shows little, and RPBE has no dispersion, so it binds large fragments too weakly. A star marks what is adsorbed. Each fragment is alone in its cell on a clean face, where a film that grows is crowded and rough. Energies are electronic, with no zero-point energy unless they say so. The slab is Pt76, with its lowest 38 atoms held, in a cell of 1.29 nm² by 22.5 Å, with a dipole correction. Its k-mesh is 2×2 shifted for structures and 3×3 shifted for energies, which are extrapolated from a Gaussian smearing of 0.2 eV. Each energy had a search for lower electronic states. rev-vdW-DF2's also tested for a magnet, and the other methods have spin only where it found one. Wavenumbers are with the slab held still, so by the reduced mass the stretch of a bond to one of its atoms is too low, by up to about half where that atom is much the lighter. Reactants and products are each at their lowest found, and apart, from runs that aren't among those timed here. Atoms count as bonded within 1.22 times the sum of their covalent radii plus 0.1 Å, and hollows of different stacking aren't told apart.", "search": "The learned potential PET-MAD began 18 scans and 40 guesses with the bonds half made, and refined the lowest, which it also tried at 24 other places. Another learned potential climbed from 32 copies of the lowest tops. DFT tried 3 of the lowest paths, and a lower one may exist. Moves between sites and conformers are taken to be faster than the step. One calculator jumped between all these structures, which is the likely cause of any warning on its trajectory's energy.", "known_errors": ["Against 15 barriers of small molecules on Ru, Rh, Ir and NiAl, derived from measurements (three are those of functionals that match molecular beams, one of them RPBE), the mean absolute error was 0.41 eV (46% of the mean size) in rev-vdW-DF2, 0.50 (55%) in r²SCAN+rVV10, 0.35 (39%) in optB88-vdW and 0.16 (18%) in RPBE. On average rev-vdW-DF2 put the 7 from the gas 0.56 eV (77%) too low, the 5 splittings on the surface 0.29 eV (31%) too low and the 3 recombinations 0.28 eV (22%) too high. In rev-vdW-DF2, 29 differences between them of over 0.2 eV (0.87 on average) were 58% off, and 86% had the right sign. So rev-vdW-DF2 missed our pass mark (0.2 eV and 25%, with differences under 50% off and 85% right in sign). RPBE met it. Trends between faces are barely tested. No measured case had a halogen, a precursor or a large ligand, or was on Mo or a silicide.", "A random 162 steps were searched again on PET-MAD alone, about three times as hard and from another seed. In rev-vdW-DF2 its top was over 0.1 eV lower (about 14% of a typical barrier) in 24, and that much higher in 11. Only 10 of the lower ones were converged saddles that lead to the products, and those were at most 0.5 eV lower.", "As a test of the program alone, VASP made r²SCAN+rVV10 single points on the same structures for 1099 steps of smaller fragments without spin. Its barriers differed from our DFT code's by a mean 0.004 eV (0.6% of their mean size), and by at most 0.03."], "outcome": "The top is a saddle that was converged on DFT's forces, with a negative curvature along its mode. DFT relaxations from its two sides gave the structures before and after it. Those could stop at 0.05 eV/Å, so either may be a shelf and no true minimum.", "top_above_the_reactants_eV": {"rev-vdW-DF2": 0.58, "r²SCAN+rVV10": 0.48, "optB88-vdW": 0.68, "RPBE": 0.66, "range": "0.20 eV, 33% of their mean size (0.20 eV without RPBE)"}, "reaction_energy_eV": {"rev-vdW-DF2": -0.04, "r²SCAN+rVV10": -0.19, "optB88-vdW": 0.05, "RPBE": 0.02, "range": "0.24 eV, of values near zero (0.24 eV without RPBE)", "signs": "differ"}, "rates": {"about": "By transition-state theory, at kT/h over the highest in free energy of the top and the two sides, with no tunnelling, diffusion or count of equivalent paths. Where two fragments meet, a constant is per site, and is to be multiplied by both coverages. The adsorbate's atoms vibrate harmonically on a rigid slab, with imaginary modes and those under 50 cm⁻¹ raised to that, which understates the entropy of what is loosely bound.", "°C": [200, 300, 400], "forward": {"rev-vdW-DF2_zero_point_change_to_the_top_eV": -0.12, "rev-vdW-DF2_prefactor_over_the_top_at_300_°C_per_s": "1.2e+13", "log10_rate_constant_per_s": {"rev-vdW-DF2": [8.1, 9.1, 9.7], "r²SCAN+rVV10": [9.2, 9.9, 10.5], "optB88-vdW": [7.1, 8.2, 9.0], "RPBE": [7.3, 8.3, 9.1], "range": [2.1, 1.7, 1.5], "range_without_RPBE": [2.1, 1.7, 1.5]}}, "backward": {"rev-vdW-DF2_zero_point_change_to_the_top_eV": 0.02, "rev-vdW-DF2_prefactor_over_the_top_at_300_°C_per_s": "8.6e+12", "log10_rate_constant_per_s": {"rev-vdW-DF2": [6.1, 7.3, 8.2], "r²SCAN+rVV10": [5.6, 6.9, 7.8], "optB88-vdW": [6.0, 7.3, 8.1], "RPBE": [5.9, 7.2, 8.1], "range": [0.5, 0.4, 0.4], "range_without_RPBE": [0.5, 0.4, 0.4]}}}, "in_rev-vdW-DF2": {"apart": {"CHCHCHCHCO*": "C to 2 Pt; C to 1 Pt (×4)", "CCHCHCHCO*": "C to 3 Pt; C to 1 Pt (×4)", "H*": "H to 3 Pt"}, "along_the_path": {"before": {"eV_against_the_top_on_the_structures_mesh": -0.55, "parting_C1–H2_Å": 1.1, "bonded": "C to 2 Pt; C to 1 Pt (×4)"}, "top": {"eV_against_the_top_on_the_structures_mesh": 0.0, "parting_C1–H2_Å": 1.49, "bonded": "C to 3 Pt; H to 1 Pt; C to 1 Pt (×4)"}, "after": {"eV_against_the_top_on_the_structures_mesh": -0.45, "parting_C1–H2_Å": 2.5, "bonded": "C to 3 Pt; H to 1 Pt; C to 1 Pt (×4)"}}, "at_the_top": {"bonds_to_the_slab_Å": {"C1–Pt(s)": [1.98, 2.06, 2.16], "H2–Pt(s)": [1.66], "C3–Pt(s)": [2.15], "C5–Pt(s)": [2.19], "C7–Pt(s)": [2.19], "C9–Pt(s)": [1.98]}, "own_bonds_Å": {"C1–C3": 1.43, "C3–C5": 1.5, "C5–C7": 1.42, "C7–C9": 1.51, "C9–O10": 1.2}, "bader_charge_e": -0.11, "bader_charges_e": {"C1": -0.25, "C3": -0.03, "C5": -0.03, "C7": -0.05, "C9": 0.95, "O10": -1.04}, "work_function_eV": {"clean": 5.95, "with_it": 5.37}, "d_band_centre_of_the_bonded_atoms_when_clean_eV": -2.18, "largest_move_of_a_slab_atom_Å": 0.22, "wavenumbers_cm-1": "757i 63 156 241 286 320 368 397 434 481 504 556 588 626 691 790 831 884 924 991 1134 1149 1282 1297 1375 1715 1883 3020 3035 3057", "structure_Å": "C1 0.00 0.00 1.14; H2 1.35 0.14 1.74; C3 -0.77 -0.87 1.98; H4 -0.31 -1.50 2.75; C5 -2.19 -0.45 2.17; H6 -2.35 0.54 2.62; C7 -3.28 -1.36 2.21; H8 -4.20 -1.08 2.72; C9 -3.05 -2.85 2.11; O10 -3.03 -3.60 3.04; Pt(s) -0.90 1.35 0.01; Pt(s) 1.80 0.10 0.14; Pt(s) -0.61 -1.74 0.02; Pt(s) -3.17 -0.46 0.21; Pt(s) -2.85 -3.33 0.19"}}, "run_times": ["a search for a fragment's poses with the learned potential PET-MAD (86 atoms): 536 s on 16 vCPUs (AMD EPYC).", "a search for a step's saddles with the learned potential PET-MAD (86 atoms): 1,058 s on 16 vCPUs (AMD EPYC).", "rev-vdW-DF2 search for a saddle and its ends in our DFT code, with the learned potential PET-MAD choosing the steps (86 atoms): 1,209 s on 16 vCPUs (AMD EPYC).", "rev-vdW-DF2 relaxation of a slab in our DFT code (76 atoms): 85 s on 16 vCPUs (Intel Xeon).", "rev-vdW-DF2 single point on a slab in our DFT code, with a search for lower electronic states, 3 runs (76 to 86 atoms): 46 to 702 s each on 16 vCPUs (AMD EPYC, Intel Xeon).", "r²SCAN+rVV10 single point on a slab in our DFT code, with a search for lower electronic states, 2 runs (76 to 86 atoms): 195 to 208 s each on 16 vCPUs (AMD EPYC).", "optB88-vdW single point on a slab in our DFT code, with a search for lower electronic states, 2 runs (76 to 86 atoms): 71 to 94 s each on 16 vCPUs (AMD EPYC).", "RPBE single point on a slab in our DFT code, with a search for lower electronic states, 2 runs (76 to 86 atoms): 66 to 78 s each on 16 vCPUs (AMD EPYC).", "searches for saddles and their ends with a learned potential, and not DFT (86 atoms): 19 s on one shared H100.", "rev-vdW-DF2 force constants of an adsorbate by finite differences in our DFT code, 2 runs (86 atoms): 704 to 1,223 s each on 16 vCPUs (AMD EPYC, Intel Xeon)."]}